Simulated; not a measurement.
{"material": "amorphous As₄₂Ge₂₂Se₃₆", "family": "selector and phase-change alloys", "design": {"base": "As", "second": "Ge", "second_percent": 22, "third": "Se", "third_percent": 36, "fourth": null, "fourth_percent": 0}, "nominal_atomic_percent": {"As": 42.0, "Ge": 22.0, "Se": 36.0}, "method": "One cell of this glass, which learned potentials quenched from the melt and DFT then relaxed. One cell's values scatter about the glass's. The melts were cooled under a load, which was chosen to bring six trial glasses near their measured densities. So fast a quench leaves more disorder than a real glass has, and the composition may really crystallise or unmix. VASP then calculated the cells in r²SCAN+rVV10 at one k-point, without spin. A cell counts as relaxed if no force is over 0.15 eV/Å. A learned potential proposes how the ions follow a strain or a field, and directions in which it slides are pinned. That can leave one cell's modulus a fifth too high. The moduli are Voigt's averages, an upper bound. Neighbours are counted within 0.4 Å of the sum of their covalent radii but not across four-membered rings, and their means are over the atoms. The mean bond length averages each kind of bond's median. The formation energy is from the elements' crystals and molecules, whose runs had their own cutoff and k-meshes, with no correction. The electrons' responses are plain r²SCAN's. The spectrum is of independent electrons on a finer mesh, with the empty bands raised by HSE06's shift. Tauc's line is fitted where α is 100,000 to 400,000 per cm. The index is at 1550 nm, from that spectrum alone. The index leaves out the defects' absorption, below the Tauc gap or under 0.25 eV in r²SCAN. A nearly gapless cell's index can be a fifth from the others'.", "check_against_measurements": {"summary": "Against measurements on chalcogenide films and glasses, this method's mean error, and its root-mean-square error in a change, were: density 3% low and 4% (32 cases, and 1 with no value); Young's modulus 14% low and 20% (32 cases); index 7% high and 11% (18 cases); dielectric constant κ 4% high and 24% (8 cases, and 2 with no value); Tauc gap 22% low and 29% (27 cases). Over amorphous materials of all sorts, they were 1% high and 2% for 50 bond lengths, and 1% high and 13% for 53 coordination numbers. Between like materials the Tauc gap did no better than predicting no change. There were too few cases to judge dielectric constant κ. No formation energy or thermal conductivity was compared.", "properties": {"density": {"bar": "met", "least_change_taken_as_resolved": "10%"}, "Young's modulus": {"bar": "missed, with an error in a change of 20%, against a bar of 13% and 44% for predicting no change", "least_change_taken_as_resolved": "22%"}, "refractive index": {"bar": "missed, with an error in a change of 11%, against a bar of 3.5% and 22% for predicting no change", "least_change_taken_as_resolved": "13%"}, "mean bond length": {"bar": "missed, with an error in a change of 2.7% among films, against a bar of 2% and 22% for predicting no change", "least_change_taken_as_resolved": "4%"}, "mean coordination number": {"bar": "missed, with an error in a change of 13% (15% among films), against a bar of 10% and 69% for predicting no change", "least_change_taken_as_resolved": "17%"}}, "failed": {"Tauc gap, between like materials": "an error in a change of 29%, against a bar of 9% and 24% for predicting no change"}}, "atoms_in_the_cell": {"As": 42, "Ge": 22, "Se": 36}, "density_g_per_cm3": 4.557, "youngs_modulus_gpa": 27.799, "mean_coordination": 2.88, "mean_bond_length_angstrom": 2.443, "formation_energy_ev_per_atom": -0.049, "static_dielectric_constant": 12.44, "refractive_index": 3.204, "tauc_gap_ev": 1.063, "bulk_modulus_gpa": 18.947, "shear_modulus_gpa": 11.071, "electronic_dielectric_constant": 9.229, "hse06_gap_between_levels_at_gamma_ev": 0.952, "failures": [], "structure_from_the_learned_potential": {"cubic_cell_side_angstrom": 13.979, "positions_angstrom": {"As": [[7.318, 3.421, 5.06], [12.971, 3.701, 9.576], [13.465, 3.014, 6.076], [13.06, 12.734, 12.616], [10.957, 13.783, 11.657], [7.737, 5.408, 6.465], [7.088, 1.478, 1.581], [9.969, 5.308, 5.39], [5.123, 6.602, 9.228], [7.523, 3.745, 0.451], [6.143, 2.219, 6.878], [7.628, 2.839, 8.708], [0.871, 6.292, 1.347], [4.119, 13.464, 10.767], [0.212, 8.415, 12.352], [7.157, 0.015, 13.557], [5.808, 6.731, 13.711], [4.125, 9.232, 11.511], [13.098, 7.986, 0.602], [7.143, 0.098, 6.19], [10.838, 2.16, 12.43], [6.757, 8.143, 1.479], [5.427, 7.862, 3.678], [4.172, 2.327, 3.654], [10.677, 7.143, 10.66], [3.656, 12.699, 13.041], [4.653, 1.12, 1.532], [9.822, 2.228, 7.732], [3.543, 6.351, 4.196], [13.135, 2.867, 11.867], [7.931, 0.777, 9.976], [2.031, 3.489, 3.06], [2.316, 1.157, 11.055], [2.274, 10.718, 12.252], [4.014, 8.453, 13.82], [9.74, 2.822, 5.365], [5.928, 11.788, 13.601], [7.456, 9.35, 11.295], [2.99, 7.407, 10.262], [5.474, 4.839, 1.325], [7.395, 12.899, 8.363], [0.113, 0.604, 13.832]], "Ge": [[0.297, 1.714, 3.039], [6.001, 0.9, 11.466], [2.679, 10.376, 6.071], [2.043, 7.084, 13.354], [12.982, 6.546, 11.374], [11.908, 1.508, 0.567], [4.191, 9.945, 4.097], [8.48, 6.799, 2.597], [10.737, 4.263, 8.677], [4.254, 3.084, 0.157], [13.364, 10.083, 3.667], [9.602, 9.662, 12.387], [4.947, 13.12, 5.598], [10.249, 10.386, 8.862], [9.189, 10.062, 3.557], [9.584, 13.166, 13.615], [12.26, 11.813, 6.501], [1.769, 7.72, 3.078], [0.211, 2.041, 8.226], [3.57, 7.133, 6.564], [0.547, 13.354, 10.718], [7.551, 7.176, 4.842]], "Se": [[6.891, 11.694, 11.383], [0.207, 5.71, 9.471], [3.789, 5.131, 7.814], [1.975, 3.323, 0.275], [5.474, 8.25, 7.473], [2.531, 9.925, 2.448], [12.824, 4.888, 13.098], [5.349, 3.118, 11.926], [10.342, 0.123, 1.677], [2.946, 5.537, 11.804], [3.847, 11.949, 7.392], [11.38, 11.312, 4.148], [9.789, 12.563, 7.977], [13.544, 0.838, 5.106], [9.539, 5.028, 10.559], [1.82, 8.568, 7.337], [13.696, 7.859, 4.353], [2.488, 1.94, 8.775], [13.527, 10.272, 1.283], [12.501, 3.102, 2.195], [9.15, 4.569, 2.065], [11.994, 9.565, 7.521], [8.189, 9.131, 9.042], [3.164, 0.559, 4.931], [10.071, 7.412, 12.966], [1.549, 11.305, 10.022], [11.353, 10.426, 10.982], [5.705, 11.69, 3.807], [11.409, 5.953, 7.188], [1.587, 4.041, 5.603], [0.672, 13.612, 1.959], [10.379, 8.149, 2.499], [8.625, 9.021, 5.759], [9.462, 10.916, 0.389], [13.068, 0.076, 8.927], [0.713, 11.525, 5.138]]}}, "structure_relaxed_by_dft": {"cubic_cell_side_angstrom": 14.035, "positions_angstrom": {"As": [[7.361, 3.326, 4.966], [13.035, 3.701, 9.6], [13.471, 2.929, 6.155], [13.132, 12.811, 12.71], [11.061, 13.878, 11.7], [7.752, 5.457, 6.188], [7.147, 1.49, 1.624], [10.035, 5.304, 5.191], [5.067, 6.586, 9.423], [7.65, 3.728, 0.443], [6.17, 2.235, 6.871], [7.701, 2.911, 8.653], [0.705, 6.395, 1.454], [4.151, 13.511, 10.869], [0.297, 8.498, 12.469], [7.231, 0.062, 13.602], [5.891, 6.672, 13.542], [4.167, 9.276, 11.781], [13.037, 8.083, 0.595], [7.16, 0.071, 6.263], [10.943, 2.184, 12.514], [7.395, 8.173, 0.738], [5.178, 7.781, 3.338], [4.238, 2.398, 3.679], [10.925, 7.238, 10.543], [3.741, 12.81, 13.176], [4.701, 1.187, 1.547], [9.897, 2.269, 7.672], [3.428, 6.396, 4.396], [13.232, 2.934, 11.926], [7.958, 0.879, 9.992], [2.046, 3.529, 3.081], [2.317, 1.175, 11.145], [2.322, 10.796, 12.469], [4.186, 8.43, 0.066], [9.796, 2.803, 5.293], [6.029, 11.891, 13.693], [7.429, 9.395, 11.292], [2.964, 7.484, 10.481], [5.653, 4.946, 1.297], [7.426, 12.989, 8.474], [0.186, 0.646, 13.88]], "Ge": [[0.36, 1.717, 3.089], [6.018, 0.967, 11.534], [2.679, 10.376, 6.125], [2.081, 7.183, 13.628], [13.151, 6.605, 11.412], [12.017, 1.498, 0.589], [4.185, 9.846, 4.174], [8.55, 6.834, 2.346], [10.85, 4.329, 8.543], [4.327, 3.189, 0.192], [13.287, 10.091, 3.757], [9.557, 9.672, 12.432], [4.958, 13.137, 5.62], [10.299, 10.468, 8.919], [9.137, 10.041, 3.482], [9.647, 13.223, 13.632], [12.364, 11.829, 6.562], [1.634, 7.713, 3.268], [0.225, 1.978, 8.291], [3.485, 7.119, 6.73], [0.573, 13.391, 10.797], [7.306, 7.162, 4.48]], "Se": [[6.894, 11.775, 11.427], [0.329, 5.643, 9.556], [3.694, 5.135, 8.022], [2.027, 3.434, 0.365], [5.482, 8.126, 7.582], [2.421, 9.884, 2.56], [12.825, 4.946, 13.128], [5.33, 3.183, 11.981], [10.456, 0.083, 1.66], [2.899, 5.616, 12.028], [3.798, 12.046, 7.413], [11.342, 11.339, 4.267], [9.808, 12.638, 8.017], [13.699, 0.775, 5.144], [9.679, 5.16, 10.411], [1.796, 8.65, 7.509], [13.616, 7.894, 4.544], [2.511, 1.828, 8.821], [13.454, 10.339, 1.381], [12.587, 3.073, 2.257], [9.277, 4.522, 2.067], [12.073, 9.602, 7.632], [8.249, 9.208, 9.073], [3.24, 0.617, 4.97], [9.962, 7.372, 12.784], [1.673, 11.343, 10.203], [11.322, 10.531, 11.076], [5.62, 11.691, 3.832], [11.48, 5.975, 6.984], [1.419, 4.115, 5.639], [0.751, 13.701, 1.961], [10.492, 8.132, 2.65], [8.275, 9.011, 5.575], [9.485, 10.975, 0.359], [13.147, 14.024, 9.01], [0.675, 11.528, 5.171]]}}, "run_times": ["melt and quench on a learned NEP in LAMMPS, and an anneal on PET-MAD-S 1.6, 6 runs (100 atoms): 776 to 1,166 s each on 4 vCPUs (AMD EPYC, Intel Xeon).", "r²SCAN+rVV10 relaxation in VASP, 6 runs (100 atoms): 455 to 1,292 s each on 16 vCPUs (AMD EPYC).", "r²SCAN response to a field in VASP, 4 runs (100 atoms): 2,338 to 3,062 s each on 16 vCPUs (AMD EPYC).", "r²SCAN+rVV10 force constants in VASP, 4 runs (100 atoms): 363 to 616 s each on 16 vCPUs (AMD EPYC, Intel Xeon).", "r²SCAN+rVV10 elastic constants in VASP, 6 runs (100 atoms): 990 to 4,188 s each on 16 vCPUs (AMD EPYC).", "HSE06 levels in VASP, 4 runs (100 atoms): 161 to 226 s each on 16 vCPUs (AMD EPYC, Intel Xeon).", "r²SCAN optical spectrum in VASP, 4 runs (100 atoms): 427 to 1,374 s each on 16 vCPUs (AMD EPYC, Intel Xeon)."]}